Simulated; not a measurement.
{"formula": "Mn3Fe(PO4)4", "space_group": "Cm", "property": "relaxed structure and formation energy", "method": {"name": "r²SCAN+U (U = 1.7 eV on Mn and 2.5 eV on Fe)", "program": "dft", "known_error": "On oxides and halides with a U in our tests, it missed measured formation enthalpies by 0.03 eV per atom and volumes by 1% on average. Its competing phases and elements may have used any of our builds. Put on one zero, their energies agreed within 0.13 meV per atom in nine of ten, but about one magnetic run in fifty ended in another state."}, "notes": ["A learned potential took the relaxation's first steps, and DFT finished it. No distortion of lower symmetry was looked for, except any that an order of spins or orbitals brings, so the crystal may be unstable against one.", "The hull is built from a list of measured and predicted phases of these elements, in the same method. Most of those were relaxed by a learned potential and then loosely by DFT, which in a few left the potential's cell as it was.", "The energies of the metals with a U, and of O₂, F₂ and Cl₂, each have a shift that is fitted to measured formation enthalpies.", "A label such as Mn1 counts that element's sites, in the structure's order.", "The formation energy is relative to Mn's fitted energy, Fe's fitted energy, black P (measured enthalpies usually start from red P or else from white P, which lies higher) and O₂'s fitted energy.", "The relaxed crystal is itself among the listed phases, one from the Materials Project.", "In our tests on oxides, the gap in r²SCAN with a U missed measured ones by 0.5 eV on average, and was about as often too wide as too narrow.", "r²SCAN+U can choose the wrong magnetic order, or give one to a crystal that really has none."], "caution": "Some of these results are doubtful; see the notes after them.", "structure": {"cell": {"a": 19.414, "b": 11.803, "c": 4.804, "beta": 90.03}, "sites": [["Mn", "2a", 0, 0, 0], ["Mn", "2a", 0.2485, 0, 0.3326], ["Mn", "4b", 0.0347, 0.2509, 0.501], ["Mn", "4b", 0.2848, 0.2493, 0.8397], ["Fe", "2a", 0.5038, 0, 0.9809], ["Fe", "2a", 0.7548, 0, 0.3661], ["P", "2a", 0.0939, 0, 0.5208], ["P", "2a", 0.343, 0, 0.813], ["P", "2a", 0.5961, 0, 0.5304], ["P", "2a", 0.8469, 0, 0.8185], ["P", "4b", 0.191, 0.2527, 0.3194], ["P", "4b", 0.4411, 0.2483, 0.0218], ["O", "2a", 0.0814, 0, 0.2063], ["O", "2a", 0.1716, 0, 0.5695], ["O", "2a", 0.3296, 0, 0.1274], ["O", "2a", 0.4201, 0, 0.7646], ["O", "2a", 0.5832, 0, 0.2205], ["O", "2a", 0.6726, 0, 0.5919], ["O", "2a", 0.835, 0, 0.1287], ["O", "2a", 0.924, 0, 0.7579], ["O", "4b", 0.0591, 0.102, 0.6675], ["O", "4b", 0.0589, 0.3994, 0.68], ["O", "4b", 0.1131, 0.2532, 0.2715], ["O", "4b", 0.2034, 0.2517, 0.6344], ["O", "4b", 0.2253, 0.1506, 0.1715], ["O", "4b", 0.2265, 0.3548, 0.176], ["O", "4b", 0.3075, 0.102, 0.6677], ["O", "4b", 0.3104, 0.3994, 0.6672], ["O", "4b", 0.3632, 0.2489, 0.0694], ["O", "4b", 0.4534, 0.2489, 0.7066], ["O", "4b", 0.476, 0.1465, 0.1681], ["O", "4b", 0.476, 0.3506, 0.1669]], "relaxed_in": "r²SCAN+U (U = 1.7 eV on Mn and 2.5 eV on Fe)", "before_relaxation": {"source": "a calculated one from the Materials Project", "space_group": "Cm", "cell": {"a": 19.685, "b": 12.024, "c": 4.929, "beta": 90}, "sites": [["Mn", "2a", 0, 0, 0], ["Mn", "2a", 0.2494, 0, 0.3551], ["Mn", "4b", 0.0345, 0.2497, 0.4981], ["Mn", "4b", 0.2844, 0.2488, 0.8601], ["Fe", "2a", 0.5046, 0, 0.9711], ["Fe", "2a", 0.7552, 0, 0.3886], ["P", "2a", 0.0928, 0, 0.5133], ["P", "2a", 0.3423, 0, 0.8419], ["P", "2a", 0.5942, 0, 0.517], ["P", "2a", 0.8447, 0, 0.8429], ["P", "4b", 0.1924, 0.2524, 0.3459], ["P", "4b", 0.4424, 0.2482, 0.012], ["O", "2a", 0.0827, 0, 0.2034], ["O", "2a", 0.1695, 0, 0.5732], ["O", "2a", 0.3319, 0, 0.1521], ["O", "2a", 0.4183, 0, 0.7807], ["O", "2a", 0.5828, 0, 0.2117], ["O", "2a", 0.6698, 0, 0.5856], ["O", "2a", 0.8339, 0, 0.1484], ["O", "2a", 0.9209, 0, 0.7759], ["O", "4b", 0.0572, 0.1002, 0.6563], ["O", "4b", 0.0565, 0.4011, 0.6648], ["O", "4b", 0.1155, 0.2526, 0.2864], ["O", "4b", 0.2019, 0.2509, 0.6568], ["O", "4b", 0.228, 0.152, 0.2029], ["O", "4b", 0.228, 0.3535, 0.2074], ["O", "4b", 0.3059, 0.1002, 0.7004], ["O", "4b", 0.3079, 0.4011, 0.6937], ["O", "4b", 0.3655, 0.2505, 0.0714], ["O", "4b", 0.452, 0.2497, 0.7012], ["O", "4b", 0.4774, 0.1469, 0.1512], ["O", "4b", 0.4786, 0.3484, 0.1543]]}}, "values": {"formation_energy_eV_per_atom": -2.291, "energy_above_hull_meV_per_atom": 13, "band_gap_eV": 1.5, "density_g_per_cm3": 3.62, "volume_Å3_per_atom": 11.47, "magnetic_order": "ferrimagnetic", "kind_of_order_is_decided_in_this_method": false, "net_moment_μB_per_formula_unit": 0.0, "dimensions_of_bonding": 3, "is_polar": true, "nearest_neighbours_Å": {"P–O": 1.51, "Mn–O": 1.86, "Fe–O": 1.92}, "neighbours": {"Mn1, Mn2, Mn3 and Mn4": "6 O (4 at 1.86 to 2.02 and 2 at 2.29 to 2.33 Å)", "Fe1 and Fe2": "6 O at 1.92 to 2.16 Å [FeO₆ octahedron, uneven bonds, angles 67 to 117°]", "P1, P2, P3, P4, P5 and P6": "4 O at 1.51 to 1.57 Å", "O1, O2, O3, O8, O11, O12, O17 and O18": "1 P at 1.53 Å and 1 Mn at 1.86 to 1.88 Å (P–O–Mn 131 to 135°)", "O4, O5, O6 and O7": "1 P at 1.51 Å and 1 Fe at 1.92 to 1.93 Å (P–O–Fe 135 to 139°)", "O9, O13, O15 and O20": "1 P at 1.55 Å and 2 Mn (1 at 1.97 to 1.99 and 1 at 2.29 to 2.31 Å)", "O10 and O16": "1 P at 1.56 to 1.57 Å, 1 Mn at 2.01 to 2.02 Å and 1 Fe at 2.16 Å", "O14 and O19": "1 P at 1.55 Å, 1 Fe at 2.02 Å (P–O–Fe 125°) and 1 Mn at 2.31 to 2.33 Å"}, "shortest_distances_of_other_pairs_Å": {"Mn–Fe": 3.78, "Mn–Mn": 3.84}, "lowest_mixture_of_other_formulas": [{"formula": "MnPO4", "space_group": "P2_1/c", "share_of_atoms": 0.75, "formation_energy_eV_per_atom": -2.34, "structure_is_by_analogy": true}, {"formula": "FePO4", "space_group": "P-1", "share_of_atoms": 0.25, "formation_energy_eV_per_atom": -2.197, "structure_is_from": "the Materials Project"}], "energy_above_that_mixture_meV_per_atom": 13}, "notes_on_the_results": {"notes": ["Through their 6 O, Mn1 and Mn2 each share an edge with 1 P, and corners with 4 Mn (Mn–O–Mn 128 to 130°) and 4 P. Through their 6 O, Mn3 and Mn4 each share an edge with 1 P, and corners with 2 Mn (Mn–O–Mn 128 to 130°), 2 Fe and 4 P. Through its 6 O, each Fe shares an edge with 1 P, and corners with 4 Mn and 4 P. Through its 4 O, each P shares edges with 0 to 1 Mn and 0 to 1 Fe, and corners with 2 to 4 Mn and 0 to 2 Fe.", "The FePO₄ in the mixture lies 17 meV per atom below a measured form, which is in space group P3_121 (COD 1518115).", "Another structure of this formula, one from the Materials Project in space group Pm, lies 1 meV per atom above the crystal, which counts as a tie, and has nearly the same volume.", "The magnetic order is undecided, since the lowest states are too close to rank with confidence. Its opposed Mn and Fe moments are equal, as in an antiferromagnet, and it counts as ferrimagnetic only because no symmetry relates their sites.", "In rougher runs, whose k-points may differ, another magnetic order lies only 1.8 meV per Mn or Fe atom above the one that is given, and has a gap in r²SCAN+U that is about 0.4 eV narrower.", "Occupations of the d shells' natural orbitals, out of 1 for each spin, with U = 2.5 eV on Fe and 1.7 eV on Mn: Mn1, majority 0.99 × 4, 0.42 and minority 0.23, 0.11, 0.09, 0.07, 0.06; Mn2, majority 0.99 × 4, 0.42 and minority 0.23, 0.11, 0.09, 0.07, 0.06; Mn3, majority 0.99 × 4, 0.42 and minority 0.23, 0.11, 0.09, 0.07, 0.06; Mn4, majority 0.99 × 4, 0.42 and minority 0.23, 0.11, 0.09, 0.07, 0.06. Other sites are left out.", "The electrons with a U may settle in several states, and this is the lowest that a search found in this cell.", "Whether the band gap is direct is left open, since the calculated cell is nearly 2 copies of a smaller one, whose bands it folds together."]}, "run_times": {"relaxation_and_ground_state": ["The learned potential PET-OMat, first guess at the structure, which DFT may not use (48 atoms): 23 s on 4 vCPUs (AMD EPYC).", "r²SCAN+U single point, 5 runs (48 atoms, spin-polarised): from 54 s to 3.4 min (both of those: 16 k-points) on 4 vCPUs, summing to 7.9 min.", "r²SCAN+U single point, 3 runs (spin-polarised): from 67 s (48 atoms, 64 k-points) to 2.7 min (96 atoms, 32 k-points) on 16 vCPUs, summing to 5.7 min.", "r²SCAN+U single point (48 atoms, 64 k-points, spin-polarised): 5 s on one H100 GPU.", "r²SCAN+U search for the lowest filling of the orbitals (48 atoms, 9 k-points, spin-polarised, light settings): 11 min on 4 vCPUs (Intel Xeon Platinum 8375C).", "r²SCAN+U search for the lowest filling of the orbitals (48 atoms, 9 k-points, spin-polarised, light settings): 22 s on 16 vCPUs (AMD EPYC).", "r²SCAN+U relaxation, 3 runs (spin-polarised): from 52 s (48 atoms, 16 k-points, 6 steps) to 72 s (96 atoms, 8 k-points, 5 steps) on 16 vCPUs (AMD EPYC), summing to 3.1 min.", "r²SCAN+U single point, 57 runs (spin-polarised, light settings): from 23 s (48 atoms, 40 k-points) to 82 s (96 atoms, 24 k-points) on 16 vCPUs, summing to 39 min.", "r²SCAN+U single point with band energies, 2 runs (48 atoms, 64 k-points, spin-polarised): 95 s (bands at 25 k-points) and 2.0 min (bands at 47 k-points) on 16 vCPUs (AMD EPYC).", "Together these used 15 vCPU-hours and 5 s of an H100."]}}